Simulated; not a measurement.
{"formula": "LuBi2O4Br", "space_group": "P4/mmm", "property": "band gap", "method": {"name": "HSE06, without phonons or spin–orbit coupling, but for the values that name the coupling", "program": "dft", "known_error": "In our tests on 56 compounds of Tl, Pb or Bi, HSE06 without spin–orbit coupling missed the measured gap by 0.5 eV on average, and was usually too wide."}, "notes": ["The change that spin–orbit coupling makes to the gap is from HSE06 made self-consistent with it.", "In our tests on 16 gaps under 4 eV, HSE06 with the coupling was 0.2 eV narrower than measured on average, and it can be 1 eV narrower in an ionic crystal."], "values": {"band_gap_eV": 2.38, "gap_type": "indirect", "valence_top_at": "R", "conduction_bottom_at": "Γ", "least_direct_gap_eV": 2.83, "least_direct_gap_at": "Γ", "band_gap_with_spin_orbit_eV": 2.15, "least_direct_gap_with_spin_orbit_eV": 2.61}, "structure": {"cell": {"a": 3.848, "c": 9.24}, "sites": [["Lu", "1a", 0, 0, 0], ["Bi", "2h", 0.5, 0.5, 0.2662], ["O", "4i", 0, 0.5, 0.1453], ["Br", "1b", 0, 0, 0.5]], "relaxed_in": "r²SCAN", "starting_structure": "a measured one from the Crystallography Open Database"}, "ground_state": {"method": "r²SCAN", "program": "dft", "energy_above_hull_meV_per_atom": 0, "band_gap_eV": 1.9, "band_gap_with_spin_orbit_eV": 1.66, "magnetic_order": "none"}, "run_times": {"this_property": ["HSE06 single point with band energies (8 atoms, 72 k-points, bands at 4 k-points): 12 s on 16 vCPUs (AMD EPYC).", "HSE06 single point (8 atoms, 36 k-points): 6 s on 16 vCPUs (AMD EPYC).", "HSE06+SOC single point (8 atoms, 36 k-points): 30 s on 16 vCPUs (AMD EPYC).", "Together these used 13 vCPU-minutes."]}}